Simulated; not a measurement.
{"formula": "Fr3Br2Cl", "space_group": "P-3m1", "property": "electric field gradients and quadrupole couplings", "method": {"name": "r²SCAN+rVV10", "program": "dft", "known_error": "In our tests on 74 crystals, 83 quadrupole couplings of various elements lay typically 10% from the measured ones, and within 25% four times in five, though small ones can be far off."}, "notes": ["The gradients are for atoms at rest. Vzz is the tensor's principal value of largest size. A coupling is the size of eQVzz/h, for the isotope's tabulated quadrupole moment Q (Stone, IAEA, INDC(NDS)-0833, 2021). A site's number counts its element's sites in the structure's order.", "We haven't compared a gradient at Fr1 and Fr2 with measurement, so the known error doesn't cover it.", "The values leave out spin–orbit coupling.", "The remaining notes are on the crystal's structure and ground state.", "Nearly all the compounds of Fr from which the hull is built are copies of like elements' compounds, so a missing competing phase is likelier than usual.", "The gap of a halide in r²SCAN+rVV10 is typically 25 to 35% too narrow, by our tests.", "With spin–orbit coupling a gap in r²SCAN+rVV10 is usually too narrow, so it needn't be nearer the real one than the gap without."], "structure": {"cell": {"a": 5.136, "c": 12.593}, "sites": [["Fr", "1a", 0, 0, 0], ["Fr", "2d", "1/3", "2/3", 0.3449], ["Br", "2d", "1/3", "2/3", 0.8274], ["Cl", "1b", 0, 0, 0.5]], "relaxed_in": "r²SCAN+rVV10", "starting_structure": "a guess, made by putting other elements into another crystal's structure, with its cell estimated from like compounds, by learned potentials and a fit to DFT's volumes"}, "values": {"sites": {"Fr1": {"Vzz_1e21_V_per_m2": -2.89, "asymmetry": 0.0}, "Fr2": {"Vzz_1e21_V_per_m2": 1.7, "asymmetry": 0.0}, "Br": {"Vzz_1e21_V_per_m2": 0.35, "asymmetry": 0.0, "isotope": "79Br", "quadrupole_coupling_size_MHz": 2.61, "highest_NQR_line_MHz": 1.3}, "Cl": {"Vzz_1e21_V_per_m2": -0.24, "asymmetry": 0.0, "Vzz_axis": "along c", "isotope": "35Cl", "quadrupole_coupling_size_MHz": 0.464, "highest_NQR_line_MHz": 0.232}}}, "ground_state": {"method": "r²SCAN+rVV10", "program": "dft", "energy_above_hull_meV_per_atom": 54, "magnetic_order": "none"}, "notes_on_the_results": {"notes": ["By Löwdin's projections, Cl's p orbital along the axis of Vzz holds 1.94 electrons, and the two across it 1.94 each on average. These counts move charge from anions to cations, so they compare only between sites with like neighbours, and to about 0.03 electron. In our tests an imbalance of under 0.2 electron followed the gradient poorly."]}, "run_times": {"this_property": ["r²SCAN+rVV10 single point with electric field gradients (6 atoms, 144 k-points): 20 s on 4 vCPUs (Intel Xeon).", "r²SCAN+rVV10 single point (6 atoms, 144 k-points): 24 s on 4 vCPUs (Intel Xeon).", "Together these used 2.9 vCPU-minutes."]}}